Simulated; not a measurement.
{"formula": "Fe2V2O7", "space_group": "C2/m", "property": "refractive index and optical absorption", "method": {"name": "r²SCAN+U by independent particles, moved to HSE06's gap, without excitons, local fields, phonons or spin–orbit coupling", "program": "dft", "known_error": "We have no test on magnets, and in our tests on 54 other crystals with direct gaps over 1.2 eV, it missed the refractive index measured below the gap by 3% on average."}, "notes": ["In a magnet one shift for all transitions is crude, and those within an ion's own shell, which colour many such crystals, are missing.", "The onsets share the error of HSE06's gap. In our tests on 44 magnetic insulators of 3d metals, HSE06 missed the measured gap, mostly an edge of absorption, by 0.7 eV on average, and was usually too wide.", "The remaining notes are on the crystal's structure and ground state.", "In our tests on oxides, the gap in r²SCAN with a U missed measured ones by 0.5 eV on average, and was about as often too wide as too narrow.", "r²SCAN+U can choose the wrong magnetic order, or give one to a crystal that really has none."], "caution": "Some of these results are doubtful; see the notes after them.", "values": {"refractive_index_at_long_wavelengths": 2.39, "electronic_permittivity": 5.7, "refractive_index_at_589_nm": 2.44, "refractive_index_at_589_nm_by_polarisation": {"at 35° from a": 2.32, "along b": 2.47, "at 23° from c": 2.53}, "birefringence_at_long_wavelengths": 0.153, "birefringence_at_589_nm": 0.212, "abbe_number": null, "onset_of_direct_absorption_at_1_per_μm_eV": 1.49, "onset_above_band_gap_eV": 0.16, "onset_of_direct_absorption_at_10_per_μm_eV": 2.7, "direct_absorption_at_589_nm_per_μm": 0.6, "efficiency_of_an_ideal_solar_cell_0.5_μm_thick_by_direct_absorption_percent": 24.4}, "structure": {"cell": {"a": 6.408, "b": 8.749, "c": 4.922, "beta": 101.19}, "sites": [["Fe", "4g", 0, 0.3108, 0], ["V", "4i", 0.247, 0, 0.3979], ["O", "2c", 0, 0, 0.5], ["O", "4i", 0.4163, 0, 0.7199], ["O", "8j", 0.2367, 0.1638, 0.2062]], "relaxed_in": "r²SCAN+U (U = 2.5 eV on Fe and 1 eV on V)", "starting_structure": "a calculated one from the Open Quantum Materials Database"}, "ground_state": {"method": "r²SCAN+U", "program": "dft", "energy_above_hull_meV_per_atom": 33, "magnetic_order": "antiferromagnetic"}, "notes_on_the_results": {"notes": ["Every transition is moved up by 0.52 eV, which makes the least direct gap 1.38 eV, as in HSE06. The band gap in HSE06 is 1.32 eV, and without phonons nothing is absorbed between the two.", "The transition across r²SCAN+U's least direct gap is weak: its Kane energy 2|p|²/m is 0.02 eV, as a mean over polarisations. The first transition at that point whose mean Kane energy is 1 eV or more lies 2.30 eV higher.", "Some polarisation reaches 1 per μm at 1.41 eV, and at 1.57 eV all of them do, a spread of 0.16 eV. The first polarisation lies along b and the last at 22° from a, 90° apart.", "Up to 8 eV, the mean ε₂, smoothed by 0.1 eV, has 6 peaks, of which the lowest in energy and the most prominent are 1.3 at 1.7 eV, 4.7 at 3.0 eV, 4.1 at 3.9 eV and 4.6 at 4.4 eV.", "Light of 589 nm lies above the direct gap, so the index there is the real part of a complex one, which we haven't tested and which can change fast with the wavelength. The mean index rises by 0.4323 from 656 to 486 nm, for an Abbe number of 3.4, which doesn't count, since the crystal absorbs at or near those wavelengths.", "Sunlight (AM1.5G) offers 35.4 mA/cm² above the band gap of 1.32 eV, of which a film 500 nm thick on a mirror, with no reflection at its front, absorbs 26.0 by direct transitions. With only the radiative loss of a perfect absorber with that gap, a film's efficiency would be 24.4%."]}, "run_times": {"this_property": ["HSE06 single point with band energies (22 atoms, 30 k-points, bands at 6 k-points, spin-polarised): 53 s on 16 vCPUs (AMD EPYC).", "r²SCAN+U single point with independent-particle optics (22 atoms, 144 k-points, 201 bands, k·p interpolation between the k-points, spin-polarised): 1.9 min on 16 vCPUs (AMD EPYC).", "r²SCAN+U single point with independent-particle optics (22 atoms, 144 k-points, 1 k-point for the optics, 68 empty bands, spin-polarised): 47 s on 16 vCPUs (AMD EPYC).", "Together these used 58 vCPU-minutes."]}}